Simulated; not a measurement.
{"material": "amorphous Hf₉₃Zr₇ oxide", "nominal_atomic_percent": {"Hf": 31.0, "O": 66.67, "Zr": 2.33}, "how_its_cells_were_made": "The learned potential PET-MAD-S 1.6 cooled 6 melts of about 100 atoms (starting temperature 4200 to 4500 K) at 93 to 290 K/ps, with its pressure corrected to DFT's, to 45% of their starting temperature, and then to 300 K in a few ps. VASP, in r²SCAN+rVV10 without spin, then relaxed each glass's atoms and volume at 0 K. Springs kept the hot anions from pairing. So fast a quench leaves more disorder than a real glass has, and the composition may really crystallise or unmix.", "cells": 6, "density": {"method": "The volume that VASP's r²SCAN+rVV10 gave after the learned potential's quench.", "known_error": "It was 4% from the measured density (root mean square) in 45 oxide glasses and dense films.", "g_per_cm3": 9.26}, "thermal_conductivity": {"method": "Calculated by the harmonic theory of Allen and Feldman, in r²SCAN+rVV10 without spin, by our plane-wave PAW DFT code. That relaxed each cell's atoms again at its volume, to 0.003 eV/Å, and found its force constants by perturbation theory, at 500 eV and Γ. They were interpolated to 4×4×4 wavevectors, with the long-ranged forces of the Born charges. A mode's diffusivity sums its couplings to the others by the heat flux, and we gave that sum's delta function a Gaussian's standard deviation of 1.1 to 1.2 meV, which is four spacings of the lower half of the modes. The modes have Bose–Einstein statistics, and the structure is frozen at every temperature. Anharmonicity, the long free paths of sound waves, any electrons' heat and a film's interfaces are left out.", "known_error": "It usually reads low, and it failed its check on films. For about 55 bulk oxide glasses at room temperature, it gave a median 0.8 of the measured value, and 0.65 to 1.1 for eight in ten. About a quarter of those were measured as diffusivities, which we multiplied by our own heat capacities. For 19 oxide and nitride films the median was 0.8 too, but that range was 0.5 to 1.6, and it predicted the changes between one laboratory's films no better than assuming none. In–Zn and In–Ga–Zn oxides read 0.45 to 0.75, and no oxide of Hf or Zr could be checked. Other temperatures are nearly unchecked, and the cold values can be much lower still, as Si₃N₄'s was at 100 K.", "numerical_tests": "In tests on three to fourteen oxide cells each, other k-points, a higher cutoff or HSE06 moved the value at 300 K by under 2%. Twice the atoms moved Al₂O₃'s by 2%, and SiO₂'s by −1 ± 8%. VASP's force constants, with our own sum, agreed within 3% in two cells.", "cautions": ["Some of these results are doubtful; see the notes after them."], "at_300_k_w_per_m_k": 0.875, "its_standard_error_over_the_cells": 0.01, "by_cell_at_300_k_w_per_m_k": {"1": 0.879, "2": 0.839, "3": 0.874, "4": 0.898, "5": 0.854, "6": 0.907}, "thermal_diffusivity_at_300_k_mm2_per_s": 0.341, "by_temperature_w_per_m_k": {"100 K": 0.421, "150 K": 0.586, "200 K": 0.713, "250 K": 0.807, "300 K": 0.875, "400 K": 0.96, "500 K": 1.01, "600 K": 1.04}, "notes_on_the_results": {"cautions": ["In cell 6, some interpolated modes away from Γ are imaginary, and are left out."]}}, "minimum_thermal_conductivity": {"method": "Cahill and Pohl's formula, for comparison, with the speeds of sound from Voigt's averages of VASP's r²SCAN+rVV10 elastic constants. For those a learned potential proposed how the ions follow a strain.", "known_error": "For about 75 oxides and nitrides, the value at 300 K was a median 1.0 times the measured one, and 0.7 to 1.6 for eight in ten. Such cells' Young's moduli average about a fifth under the measured ones, so the speeds are probably a tenth low.", "longitudinal_and_transverse_speeds_km_per_s": [4.79, 2.47], "at_300_k_w_per_m_k": 0.92, "at_high_temperature_w_per_m_k": 1.0}, "thermodynamics": {"method": "Our harmonic sums over the same r²SCAN+rVV10 modes of our DFT code, at constant volume.", "known_error": "They weren't checked against measurements. They leave out anharmonicity, expansion, the glass transition and the configurational entropy.", "heat_capacity_j_per_g_k": {"100 K": 0.117, "150 K": 0.174, "200 K": 0.219, "250 K": 0.252, "300 K": 0.277, "400 K": 0.309, "500 K": 0.327, "600 K": 0.338}, "vibrational_entropy_at_300_k_j_per_k_and_mole_of_atoms": 20.2, "zero_point_energy_mev_per_atom": 67.6}, "vibrations": {"method": "Our sums over the same harmonic r²SCAN+rVV10 modes and Allen–Feldman diffusivities of our DFT code, with the cells pooled. A participation ratio is 1 where all atoms share a mode's energy equally.", "known_error": "They weren't checked against measurements. In four cells of various glasses, VASP's wavenumbers agreed within about 5 cm⁻¹ (root mean square). So small a cell describes the lowest band poorly, and overstates a localised mode's participation ratio.", "columns": ["per cent of the modes", "their mean diffusivity in mm²/s", "per cent of the conductivity at 300 K", "their mean participation ratio at Γ", "per cent of the infrared intensity at Γ, by the Born charges of every cell"], "by_wavenumber_per_cm": {"0 to 50": [1.8, 0.79, 5.5, 0.18, 0.2], "50 to 100": [8.2, 0.463, 14.6, 0.24, 0.8], "100 to 150": [10.4, 0.39, 15.2, 0.27, 1.5], "150 to 200": [9.0, 0.342, 11.2, 0.31, 3.1], "200 to 250": [8.0, 0.244, 6.9, 0.35, 5.5], "250 to 300": [6.8, 0.267, 6.1, 0.34, 13.5], "300 to 350": [6.6, 0.308, 6.4, 0.35, 15.3], "350 to 400": [6.5, 0.323, 6.3, 0.35, 15.4], "400 to 450": [7.1, 0.344, 6.7, 0.34, 13.5], "450 to 500": [7.1, 0.324, 5.9, 0.33, 8.4], "500 to 550": [6.4, 0.314, 4.7, 0.31, 7.6], "550 to 600": [5.9, 0.29, 3.7, 0.29, 5.1], "600 to 650": [4.4, 0.292, 2.5, 0.27, 3.6], "650 to 700": [3.6, 0.317, 2.0, 0.29, 1.9], "700 to 750": [3.7, 0.256, 1.5, 0.23, 2.0], "750 to 800": [2.7, 0.168, 0.6, 0.15, 1.4], "800 to 850": [1.5, 0.079, 0.1, 0.08, 0.9], "850 to 900": [0.3, 0.095, 0.0, 0.03, 0.3]}}, "dielectric_response": {"method": "Perturbation theory in r²SCAN+rVV10 by our DFT code, on a shifted 2×2×2 mesh, with the ions' part from the harmonic modes at Γ. One soft mode can dominate that part in a cell, so these are medians over every cell.", "known_error": "These weren't themselves checked against measurements. In 356 oxide cells both constants were a median 2% above those of a method in VASP, whose static constant erred by about 25% against measured oxides. That one was 1.6 to 1.8 times too high for five of nine films with much La or Zr, and only 0.4 to 0.6 of the four highest measured constants, those of Nb₂O₅, SrTa₂O₆, LaLuO₃ and a bismuth borate.", "electronic_dielectric_constant": 4.43, "static_dielectric_constant": 20.5, "mean_born_charges_e": {"Hf": 5.0, "O": -2.51, "Zr": 5.09}}, "notes_on_the_results": {"remarks": ["1 of the 6 melts showed Bragg peaks at first, and ended amorphous only when cooled again, faster."]}, "run_times": ["r²SCAN+rVV10 relaxation, perturbation theory with a field and Allen–Feldman sums in our DFT code, 6 runs (99 to 102 atoms): 750 to 1,011 s each on 16 vCPUs (AMD EPYC)."]}